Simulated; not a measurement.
{"formula": "C10H8F3NO", "space_group": "P-1", "property": "band gap", "method": {"name": "HSE06, without phonons or spin–orbit coupling, but for the values that name the coupling", "program": "dft", "known_error": "In our tests on crystals of molecules or rare-gas atoms, HSE06's gap was 2 to 4.6 eV narrower than our G₀W₀'s and 3.8 narrower than one measured band gap, though 0.3 above one edge of absorption."}, "notes": ["Coordinates of k are in the reciprocal axes of the conventional cell."], "values": {"band_gap_eV": 4.03, "gap_type": "direct", "valence_top_at": "zone-boundary point k = (0.5, 0, 0)", "conduction_bottom_at": "zone-boundary point k = (0.5, 0, 0)", "least_direct_gap_eV": 4.03, "band_gap_with_spin_orbit_eV": 4.03}, "structure": {"cell": {"a": 6.415, "b": 7.39, "c": 9.689, "alpha": 73.28, "beta": 77.42, "gamma": 82.39}, "sites": [["C", "2i", 0.0488, 0.2257, 0.4882], ["C", "2i", 0.0894, 0.8057, 0.2156], ["C", "2i", 0.1145, 0.6478, 0.7211], ["C", "2i", 0.1145, 0.1209, 0.7327], ["C", "2i", 0.156, 0.7004, 0.4613], ["C", "2i", 0.1867, 0.1343, 0.5839], ["C", "2i", 0.226, 0.7161, 0.313], ["C", "2i", 0.2697, 0.6087, 0.5865], ["C", "2i", 0.2711, 0.2214, 0.2502], ["C", "2i", 0.2804, 0.2845, 0.0819], ["H", "2i", 0.0764, 0.5184, 0.8072], ["H", "2i", 0.143, 0.8189, 0.0995], ["H", "2i", 0.1785, 0.7442, 0.7649], ["H", "2i", 0.2211, 0.0506, 0.8081], ["H", "2i", 0.3017, 0.4568, 0.598], ["H", "2i", 0.3438, 0.0743, 0.5459], ["H", "2i", 0.3855, 0.6602, 0.2728], ["H", "2i", 0.422, 0.669, 0.5719], ["O", "2i", 0.4355, 0.1488, 0.2941], ["N", "2i", 0.0835, 0.2603, 0.334], ["F", "2i", 0.1176, 0.232, 0.0387], ["F", "2i", 0.2787, 0.4751, 0.0316], ["F", "2i", 0.4611, 0.2114, 0.0143]], "relaxed_in": "r²SCAN+rVV10", "starting_structure": "a measured one from the Crystallography Open Database"}, "ground_state": {"method": "r²SCAN+rVV10", "program": "dft", "energy_above_hull_meV_per_atom": 288, "band_gap_eV": 3.26, "magnetic_order": "none"}, "notes_on_the_results": {"notes": ["Spin–orbit coupling doesn't change the gap in r²SCAN on this structure, and so is taken not to change HSE06's.", "The remaining notes are on the crystal's structure and ground state.", "Its volume ends 11% smaller than in the measured structure from which it began. The calculation leaves out thermal and zero-point expansion."]}, "run_times": {"this_property": ["HSE06 single point with band energies (46 atoms, 18 k-points, bands at 6 k-points): 45 s on 16 vCPUs (Intel Xeon).", "r²SCAN single point, 2 runs (46 atoms): 9 s (100 k-points) and 10 s (24 k-points) on 16 vCPUs.", "r²SCAN single point with band energies, 3 runs (46 atoms, 24 k-points): from 11 s (bands at 30 k-points) to 44 s (bands at 117 k-points) on 16 vCPUs (Intel Xeon), summing to 70 s.", "r²SCAN+SOC single point with band energies (46 atoms, 24 k-points, with a search for the band edges over many further k-points): 44 s on 16 vCPUs (Intel Xeon).", "Together these used 47 vCPU-minutes.", "Of these, the runs added for a study of the band edges with spin–orbit coupling (methods run: r²SCAN, r²SCAN+SOC) used 35 vCPU-minutes.", "A calculation may also rest on runs that weren't added for it."]}}